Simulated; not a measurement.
{"formula": "BaCu3O4", "space_group": "Cmmm", "property": "orbital make-up of the electronic states", "method": {"name": "r²SCAN, with Löwdin's projections of the states", "program": "our DFT code", "known_error": "In our tests on 61 crystals, our DFT code and VASP agreed within 0.05 eV on a centre and 1 point on a share nine times in ten, but another choice of orbitals often changes a share by 10 to 60% of itself, and typically moves a centre by 0.1 eV, or by 0.3 for an early metal's d and 0.7 for a metal's p."}, "notes": ["Our DFT code projects the states on free atoms' orbitals, made orthogonal by Löwdin's method, and our own script averages over energy, so counts and shares are approximate.", "A shell's centre is the mean energy of the middle 80% of its filled states, over all its element's atoms, and its marks are the means around their 10% and 90% points. Its count includes its share of the bonds, so a formally empty shell has one too.", "What a shell has below the lowest energy that is counted, as in the 2s bands of N, O and F, is left out, so its count can be short.", "Energies are from the valence-band top, and states are counted down to −12 eV, or −17 for Ba 5p. A shell may have gaps between its marks, so its centre is a mean and needn't be a level. Weight in a distant band can pull a mark far out, and the centre too.", "The shares of the highest filled and the lowest empty state are means over any states that are degenerate with them. Those within 0.3 eV can differ, since a flatter band nearby can outweigh that state.", "The rest of the states lies in shells that aren't named, such as most elements' outer s, or in no orbital, as between the atoms. Most metals' empty p shells aren't projected on, so their neighbours' counts and shares take in part of that weight.", "The empty d shell of Ba is projected on for the shares, and not for the counts.", "The d shell of Ba is wide enough to take in part of the neighbours' states, so its weight in the filled states can be too high.", "These states are calculated without spin–orbit coupling, which would split Ba 5p.", "The remaining notes are on the crystal's structure and ground state.", "r²SCAN can choose the wrong magnetic order, or give one to a crystal that really has none."], "caution": "The crystal's structure or ground state is in some doubt; see the notes after the results.", "structure": {"cell": {"a": 5.508, "b": 10.973, "c": 3.955}, "sites": [["Ba", "2a", 0, 0, 0], ["Cu", "2c", 0.5, 0, 0.5], ["Cu", "4j", 0, 0.2472, 0.5], ["O", "8q", 0.2425, 0.3721, 0.5]], "relaxed_in": "r²SCAN", "starting_structure": "a calculated one from the Materials Project"}, "values": {"filled_shells": {"Ba 5p": {"electrons_per_atom": 5.9, "centre_eV": -12.09, "lower_mark_eV": -12.2, "upper_mark_eV": -11.0}, "Cu 3d": {"electrons_per_atom": 9.2, "centre_eV": -2.94, "lower_mark_eV": -5.3, "upper_mark_eV": -1.4}, "O 2p": {"electrons_per_atom": 5.2, "centre_eV": -3.75, "lower_mark_eV": -6.3, "upper_mark_eV": -1.1}}, "shares_within_0.3_eV_of_the_valence_band_top_percent": {"O 2p": 62, "Cu 3d": 34, "Ba 5d": 1, "the rest": 3}, "shares_within_0.3_eV_of_the_conduction_band_bottom_percent": {"Cu 3d": 60, "O 2p": 28, "Ba 5d": 2, "the rest": 11}, "shares_of_the_highest_filled_state_percent": {"O 2p": 65, "Cu 3d": 32, "the rest": 2}, "shares_of_the_lowest_empty_state_percent": {"Cu 3d": 61, "O 2p": 27, "Ba 5d": 1, "the rest": 11}}, "ground_state": {"method": "r²SCAN", "program": "our DFT code", "energy_above_hull_meV_per_atom": 11, "magnetic_order": "antiferromagnetic"}, "notes_on_the_results": {"notes": ["The highest energy at which Ba 5p holds most of the states is −11.78 eV, and the next band begins 4.40 eV above that.", "The remaining notes are on the crystal's structure and ground state.", "Learned potentials relaxed some other structures of this formula and put them higher, and DFT didn't calculate them, so one may still be lower.", "Without a U, the gap in r²SCAN of a compound with moments on an open d shell can be several times too narrow."]}, "run_times": {"this_property": ["Our DFT code, r²SCAN single point with density of states, 2 runs (16 atoms, 144 k-points, 847-point k-mesh for the density of states, spin-polarised): 23 to 24 s each on 16 vCPUs (AMD EPYC).", "Of these, the runs added for the analysis of the shells used 6.4 vCPU-minutes.", "Of these, the runs added for the analysis of the band edges used 6.1 vCPU-minutes."]}}